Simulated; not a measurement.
{"formula": "HgCd3S4", "space_group": "P-43m", "property": "self-trapping of a carrier as a small polaron", "of": {"carrier": "hole"}, "method": {"name": "r²SCAN+rVV10 supercell at one k-point, searched from several distortions in PBEsol, with the carrier's self-interaction avoided by taking its energy from an orbital of the distorted, neutral cell and its forces from a run with a twentieth of it, and corrected for the cell's size", "program": "VASP 6.6.1, with our DFT code for the permittivities, and pydefect 0.10.1 for the correction", "known_error": "In 34 cases in oxides and halides, of which only three were free holes, it agreed with measurement on whether a carrier traps itself."}, "notes": ["The values leave out spin–orbit coupling.", "The remaining notes are on the crystal's structure and ground state.", "Without spin–orbit coupling, a narrow gap in r²SCAN+rVV10 of a compound of Sb, Te, Hg or Tl can be too wide as well as too narrow."], "caution": "Some of these results are doubtful; see the notes after them.", "structure": {"cell": {"a": 5.861}, "sites": [["Hg", "1a", 0, 0, 0], ["Cd", "3c", 0, 0.5, 0.5], ["S", "4e", 0.2518, 0.2518, 0.2518]], "relaxed_in": "r²SCAN+rVV10", "starting_structure": "a calculated one from the Alexandria database"}, "values": {"trapping_energy_eV": 0.0}, "ground_state": {"method": "r²SCAN+rVV10", "program": "our DFT code", "energy_above_hull_meV_per_atom": 15, "magnetic_order": "none"}, "notes_on_the_results": {"notes": ["The supercell has 48 atoms, and its images lie 10.2 Å apart. In that cell, at one mean-value k-point, away from Γ, VASP relaxed one starting distortion with PBEsol, in which it never bound the hole, and then that one with r²SCAN+rVV10. In r²SCAN+rVV10, at that k-point, the undistorted cell's highest filled orbital is 73% on S, 16% on Cd and 11% on Hg, counting only what lies within spheres about the atoms.", "No self-trapped hole was found. Held on a single S (one with 3 Cd and 1 Hg neighbours), it costs 0.41 eV more than a free hole at the valence-band top, and is on the verge of spreading out. So the trapping energy is given as 0. A large polaron, wider than the cell, isn't ruled out.", "A starting distortion around a single atom was calculated for S, and for no other element. The valence-band top is mixed with Cd's 4d levels, which r²SCAN+rVV10 puts too high. That favours a free hole, so a hole that would trap itself may have been missed."]}, "run_times": {"this_property": ["Our DFT code, r²SCAN single point, 2 runs (8 atoms): 5 s (54 k-points) and 10 s (256 k-points) on 4 vCPUs (AMD EPYC).", "Our DFT code, r²SCAN single point with band energies, 2 runs (8 atoms, 54 k-points): 7 s (bands at 2 k-points) and 8 s (bands at 19 k-points) on 4 vCPUs (AMD EPYC).", "Our DFT code, r²SCAN DFPT Γ-point phonons, permittivity and Born charges with their ground state (8 atoms, 108 k-points, 500-point k-mesh for the density and further k-points of its own for the field's response): 48 s on 16 vCPUs (AMD EPYC).", "pydefect, finite-size charge corrections: 2 s on 4 vCPUs (Intel Xeon)."]}}